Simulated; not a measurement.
{"formula": "BaPd2H4", "space_group": "I4_1/a", "property": "electric field gradients and quadrupole couplings", "method": {"name": "r²SCAN", "program": "our DFT code", "known_error": "In our tests on 74 crystals, 83 quadrupole couplings of various elements lay typically 10% from the measured ones, and within 25% four times in five, though small ones can be far off."}, "notes": ["The gradients are for atoms at rest. Vzz is the tensor's principal value of largest size. A coupling is the size of eQVzz/h, for the isotope's tabulated quadrupole moment Q (Stone, IAEA, INDC(NDS)-0833, 2021).", "The gradient at Pd is what is left of large parts that cancel. In our repeats of gradients over 0.3 × 10²¹ V/m² that passed our other checks, our DFT code's and VASP's sizes differed by over a quarter at 3 of 36 sites of Pd and 12 of 55 of Pt.", "Our tests had no ²H."], "caution": "Some of these results are doubtful; see the notes after them.", "structure": {"origin_choice": 2, "cell": {"a": 6.25, "c": 9.005}, "sites": [["Ba", "4a", 0, 0.25, 0.125], ["Pd", "8d", 0, 0, 0.5], ["H", "16f", 0.1746, 0.0241, 0.6484]], "relaxed_in": "r²SCAN", "starting_structure": "a calculated one, made by putting other elements into a structure from the Materials Project or the Crystallography Open Database and relaxing it with the learned potential PET-OMat"}, "values": {"sites": {"Ba": {"Vzz_1e21_V_per_m2": 4.1, "asymmetry": 0.0, "Vzz_axis": "along c", "isotope": "137Ba", "quadrupole_coupling_size_MHz": 23.4, "highest_NQR_line_MHz": 11.7}, "Pd": {"Vzz_1e21_V_per_m2": 7.75, "asymmetry": 0.15, "isotope": "105Pd", "quadrupole_coupling_size_MHz": 124, "highest_NQR_line_MHz": 36.9}, "H": {"Vzz_1e21_V_per_m2": 0.73, "asymmetry": 0.59, "isotope": "2H", "quadrupole_coupling_size_MHz": 0.051, "highest_NQR_line_MHz": 0.046}}}, "ground_state": {"method": "r²SCAN", "program": "our DFT code", "energy_above_hull_meV_per_atom": 38, "magnetic_order": "none"}, "notes_on_the_results": {"notes": ["At Pd and H, a coarser mesh of k-points may change the gradient by up to a quarter, or by 0.04 × 10²¹ V/m² where it is small."]}, "run_times": {"this_property": ["Our DFT code, r²SCAN single point with electric field gradients, 2 runs (14 atoms): 6 s (8×8×8 k-mesh) and 11 s (10×10×10 k-mesh) on 16 vCPUs (Intel Xeon)."]}}